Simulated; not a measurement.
{"pair": "K–Cu", "atomic_numbers": [19, 29], "series": ["Short-range repulsion between K and another atom", "Short-range repulsion between Cu and another atom"], "about": "The energy of two neutral atoms as they're pushed together, over that of the separate atoms in the same method. It sets how an ion scatters and slows in plasma etching, sputtering and implantation. Each value is that of the lowest electronic state found with the nuclei at rest. A real collision can be too fast to stay in that state, and can eject electrons, and in a solid the neighbours change the last few eV.", "method": "All-electron calculations in PySCF, spin-unrestricted, with scalar relativity (spin-free X2C), Gaussian nuclei, density fitting and no spin–orbit coupling. The basis is Dyall's uncontracted all-electron triple-zeta one, to which we added even-tempered diffuse functions, and d and f functions in its gaps. It has no counterpoise correction. Of the functionals, r²SCAN is the main one, and only ωB97M-V has a term for dispersion.", "search": "At each distance r²SCAN searched the spins and the numbers of filled σ, π, δ and φ orbitals, in the like double-zeta basis, with real orbitals and the symmetry C2v. It moved one electron at a time, tried the neighbouring distances' configurations and orbitals, and tried opposite spins on the two atoms. The other methods ranked up to twelve of its configurations within 2 eV of its lowest, in that basis. Its own lowest few and each of theirs were then run in the triple-zeta basis, where each method gives its lowest. They all start from r²SCAN's orbitals, so they can miss a state that it puts higher or lacks, as where Hartree–Fock would part the two spins further, or slide into another of the same symmetry. No solution's stability was tested, so one may be a saddle point, and too high. For each free atom, up to eight within 2 eV were run in every method. A d-block atom was also run from every high-spin filling of its s and d orbitals, and of their hybrids. Under about 100 eV, Hartree–Fock then made a like search of its own for the pair, and gives the lower of its two results. MP2 and CCSD(T) weren't run on that search's states.", "correlated_methods": "CCSD(T) is unrestricted MP2 in the triple-zeta basis, plus the difference between CCSD(T) and MP2 in the double-zeta one, without its highest empty orbitals. For the pair it's the lowest over the configurations that are lowest in r²SCAN, ωB97M-V or MP2. A run with an amplitude over 0.6 has broken down, and isn't counted, for the pair or for an atom. CCSD(T) also needs the same Hartree–Fock determinant in both bases. So under 100 eV it isn't given where a jump in the difference between their MP2 correlation energies suggests otherwise, as at about 0.2% of points. MP2 and CCSD(T) correlate the outer 36 of the 48 electrons, and are given only at distances where a gap still lies between those and the rest. In MP2 tests of four heavy pairs that freeze shallow shells, that raised the repulsion by up to 4% at 20 to 110 eV, and by up to 16% at a few eV.", "formulas": "ZBL, Kr–C and Molière aren't calculations of this pair. They're the general screened Coulomb formulas that simulators of sputtering and implantation use, with the last two on Firsov's screening length, as in SDTrimSP's manual (Mutzke et al., report IPP 2019-02).", "numerical_checks": "A sample of 89 pairs was searched again, about twice as widely. Atoms with open d shells are the hardest to search, and there is one such atom in 39 of those pairs, and two in 14. Of the sample's 1845 distances, the second search was over 0.05 eV lower at 5 (at worst by 0.08 eV, for Mg–La at 2.2 Å, or 4% of its energy of 2.11 eV), and the first at 4 (at worst by 0.12 eV, for Br–Zr at 2 Å, or 7.1% of its energy of -1.67 eV). At 24 test geometries of 12 pairs, a much finer grid, exact integrals on the same density, and dropping fewer nearly dependent functions each moved r²SCAN's repulsion by at most 0.004 eV, and at most 0.7%.", "lab_check": "This sort of pair hasn't been checked against measurements, which we have only for pairs of noble gases. Pairs of noble gases missed our check against 26 curves of 14 pairs, which were fitted to the scattering of fast beams between 1954 and 1974, and mostly come from one review (Leonas, Sov. Phys. Usp. 15, 266 (1973)). At the middles of those curves, from 0.4 to 78 eV, r²SCAN's closest approach is off by a mean 5.4% (the mark was 5%, the signed mean is +3.7% and the worst 13%), CCSD(T)'s by 5.4% and the ZBL formula's by 9.7%. In its changes between pairs, of a mean 0.61 Å, r²SCAN is off by 21% (the mark was a third), with the right sign in 219 of the 222 over 0.1 Å.", "free_atoms_in_r²SCAN": {"K": {"spin": 1, "highest_filled_level_eV": -2.59}, "Cu": {"spin": 1, "highest_filled_level_eV": -4.91}}, "energies_eV": [{"distance_Å": 0.2, "r²SCAN": 10317.4, "LDA": 10298.9, "PBE0": 10313.4, "ωB97M-V": 10318.5, "Hartree–Fock": 10323.0, "MP2": 10322.1, "CCSD(T)": 10320.4, "ZBL": 10092.9, "Kr–C": 10164.5, "Molière": 9849.3}, {"distance_Å": 0.25, "r²SCAN": 6359.0, "LDA": 6343.2, "PBE0": 6356.3, "ωB97M-V": 6360.2, "Hartree–Fock": 6366.5, "MP2": 6363.6, "CCSD(T)": 6362.4, "ZBL": 6251.6, "Kr–C": 6371.1, "Molière": 6291.6}, {"distance_Å": 0.3, "r²SCAN": 4084.1, "LDA": 4071.7, "PBE0": 4081.9, "ωB97M-V": 4085.2, "Hartree–Fock": 4087.8, "MP2": 4087.2, "CCSD(T)": 4085.6, "ZBL": 4096.5, "Kr–C": 4224.9, "Molière": 4290.2}, {"distance_Å": 0.35, "r²SCAN": 2749.0, "LDA": 2738.7, "PBE0": 2747.3, "ωB97M-V": 2750.2, "Hartree–Fock": 2751.4, "MP2": 2751.8, "CCSD(T)": 2750.0, "ZBL": 2798.7, "Kr–C": 2915.4, "Molière": 3062.8}, {"distance_Å": 0.4, "r²SCAN": 1937.7, "LDA": 1929.3, "PBE0": 1936.5, "ωB97M-V": 1939.2, "Hartree–Fock": 1939.5, "MP2": 1940.7, "CCSD(T)": 1939.0, "ZBL": 1975.5, "Kr–C": 2073.2, "Molière": 2259.8}, {"distance_Å": 0.45, "r²SCAN": 1416.9, "LDA": 1409.9, "PBE0": 1416.1, "ωB97M-V": 1418.4, "Hartree–Fock": 1419.1, "MP2": 1419.9, "CCSD(T)": 1418.3, "ZBL": 1431.6, "Kr–C": 1510.0, "Molière": 1708.0}, {"distance_Å": 0.5, "r²SCAN": 1048.1, "LDA": 1042.0, "PBE0": 1047.8, "ωB97M-V": 1049.7, "Hartree–Fock": 1051.7, "MP2": 1051.1, "CCSD(T)": 1050.0, "ZBL": 1060.1, "Kr–C": 1121.8, "Molière": 1314.3}, {"distance_Å": 0.6, "r²SCAN": 556.0, "LDA": 551.8, "PBE0": 556.0, "ωB97M-V": 557.2, "Hartree–Fock": 558.1, "MP2": 557.6, "CCSD(T)": 556.8, "ZBL": 611.8, "Kr–C": 649.4, "Molière": 808.6}, {"distance_Å": 0.7, "r²SCAN": 306.3, "LDA": 303.1, "PBE0": 306.4, "ωB97M-V": 307.2, "Hartree–Fock": 308.3, "MP2": 307.4, "CCSD(T)": 306.7, "ZBL": 371.9, "Kr–C": 395.4, "Molière": 515.1}, {"distance_Å": 0.8, "r²SCAN": 180.0, "LDA": 177.5, "PBE0": 180.3, "ωB97M-V": 180.8, "Hartree–Fock": 182.4, "MP2": 180.9, "CCSD(T)": 180.5, "ZBL": 235.0, "Kr–C": 250.1, "Molière": 335.9}, {"distance_Å": 0.9, "r²SCAN": 111.6, "LDA": 109.5, "PBE0": 112.0, "ωB97M-V": 112.4, "Hartree–Fock": 114.7, "MP2": 112.4, "CCSD(T)": 112.3, "ZBL": 153.0, "Kr–C": 163.0, "Molière": 222.7}, {"distance_Å": 1.0, "r²SCAN": 71.13, "LDA": 69.29, "PBE0": 71.67, "ωB97M-V": 71.99, "Hartree–Fock": 74.79, "MP2": 71.82, "CCSD(T)": 72.06, "ZBL": 102.0, "Kr–C": 108.7, "Molière": 149.6}, {"distance_Å": 1.1, "r²SCAN": 45.53, "LDA": 43.87, "PBE0": 46.14, "ωB97M-V": 46.41, "Hartree–Fock": 49.56, "MP2": 46.03, "CCSD(T)": 46.52, "ZBL": 69.38, "Kr–C": 73.86, "Molière": 101.5}, {"distance_Å": 1.2, "r²SCAN": 28.9, "LDA": 27.41, "PBE0": 29.56, "ωB97M-V": 29.78, "Hartree–Fock": 33.06, "MP2": 29.25, "CCSD(T)": 29.87, "ZBL": 48.04, "Kr–C": 50.88, "Molière": 69.5}, {"distance_Å": 1.3, "r²SCAN": 18.16, "LDA": 16.81, "PBE0": 18.83, "ωB97M-V": 19.01, "Hartree–Fock": 22.24, "MP2": 18.41, "CCSD(T)": 19.06, "ZBL": 33.79, "Kr–C": 35.44, "Molière": 47.9}, {"distance_Å": 1.4, "r²SCAN": 11.31, "LDA": 10.09, "PBE0": 11.97, "ωB97M-V": 12.1, "Hartree–Fock": 15.18, "MP2": 11.55, "CCSD(T)": 12.11, "ZBL": 24.12, "Kr–C": 24.92, "Molière": 33.21}, {"distance_Å": 1.5, "r²SCAN": 6.964, "LDA": 5.85, "PBE0": 7.594, "ωB97M-V": 7.677, "Hartree–Fock": 10.58, "MP2": 7.25, "CCSD(T)": 7.678, "ZBL": 17.44, "Kr–C": 17.65, "Molière": 23.14}, {"distance_Å": 1.6, "r²SCAN": 4.193, "LDA": 3.176, "PBE0": 4.788, "ωB97M-V": 4.834, "Hartree–Fock": 7.543, "MP2": 4.542, "CCSD(T)": 4.828, "ZBL": 12.77, "Kr–C": 12.57, "Molière": 16.2}, {"distance_Å": 1.8, "r²SCAN": 1.195, "LDA": 0.337, "PBE0": 1.712, "ωB97M-V": 1.695, "Hartree–Fock": 4.086, "MP2": 1.621, "CCSD(T)": 1.695, "ZBL": 7.077, "Kr–C": 6.473, "Molière": 8.029}, {"distance_Å": 2.0, "r²SCAN": -0.236, "LDA": -0.97, "PBE0": 0.205, "ωB97M-V": 0.134, "Hartree–Fock": 2.32, "MP2": 0.173, "CCSD(T)": 0.146, "ZBL": 4.075, "Kr–C": 3.382, "Molière": 4.029}, {"distance_Å": 2.2, "r²SCAN": -1.007, "LDA": -1.641, "PBE0": -0.632, "ωB97M-V": -0.745, "Hartree–Fock": 1.299, "MP2": -0.662, "CCSD(T)": -0.724, "ZBL": 2.423, "Kr–C": 1.787, "Molière": 2.042}], "closest_approach": {"about": "The turning point of a head-on collision with that energy in the centre-of-mass frame, by interpolating each method's energies.", "values": [{"energy_eV": 1, "distance_Å": {"r²SCAN": 1.82, "LDA": 1.737, "PBE0": 1.879, "ωB97M-V": 1.874, "MP2": 1.871, "CCSD(T)": 1.875, "ZBL": 2.565, "Kr–C": 2.385, "Molière": 2.413}, "formulas'_errors_in_%_of_r²SCAN's_distance": {"ZBL": 40.9, "Kr–C": 31.0, "Molière": 32.5}, "of_the_methods_but_Hartree–Fock": {"spread_in_%_of_r²SCAN's_distance": 7.8, "against_ZBL": "all stop the atoms closer together"}}, {"energy_eV": 3, "distance_Å": {"r²SCAN": 1.662, "LDA": 1.609, "PBE0": 1.697, "ωB97M-V": 1.698, "Hartree–Fock": 1.909, "MP2": 1.687, "CCSD(T)": 1.698, "ZBL": 2.117, "Kr–C": 2.037, "Molière": 2.086}, "formulas'_errors_in_%_of_r²SCAN's_distance": {"ZBL": 27.4, "Kr–C": 22.6, "Molière": 25.6}, "of_the_methods_but_Hartree–Fock": {"spread_in_%_of_r²SCAN's_distance": 5.4, "against_ZBL": "all stop the atoms closer together"}}, {"energy_eV": 10, "distance_Å": {"r²SCAN": 1.426, "LDA": 1.402, "PBE0": 1.44, "ωB97M-V": 1.442, "Hartree–Fock": 1.516, "MP2": 1.431, "CCSD(T)": 1.442, "ZBL": 1.681, "Kr–C": 1.668, "Molière": 1.737}, "formulas'_errors_in_%_of_r²SCAN's_distance": {"ZBL": 17.9, "Kr–C": 17.0, "Molière": 21.8}, "of_the_methods_but_Hartree–Fock": {"spread_in_%_of_r²SCAN's_distance": 2.8, "against_ZBL": "all stop the atoms closer together"}}, {"energy_eV": 30, "distance_Å": {"r²SCAN": 1.192, "LDA": 1.181, "PBE0": 1.197, "ωB97M-V": 1.198, "Hartree–Fock": 1.224, "MP2": 1.194, "CCSD(T)": 1.199, "ZBL": 1.335, "Kr–C": 1.347, "Molière": 1.428}, "formulas'_errors_in_%_of_r²SCAN's_distance": {"ZBL": 12.0, "Kr–C": 13.0, "Molière": 19.8}, "of_the_methods_but_Hartree–Fock": {"spread_in_%_of_r²SCAN's_distance": 1.5, "against_ZBL": "all stop the atoms closer together"}}, {"energy_eV": 100, "distance_Å": {"r²SCAN": 0.924, "LDA": 0.919, "PBE0": 0.925, "ωB97M-V": 0.926, "Hartree–Fock": 0.931, "MP2": 0.926, "CCSD(T)": 0.926, "ZBL": 1.005, "Kr–C": 1.021, "Molière": 1.104}, "formulas'_errors_in_%_of_r²SCAN's_distance": {"ZBL": 8.8, "Kr–C": 10.5, "Molière": 19.5}, "of_the_methods_but_Hartree–Fock": {"spread_in_%_of_r²SCAN's_distance": 0.7, "against_ZBL": "all stop the atoms closer together"}}, {"energy_eV": 300, "distance_Å": {"r²SCAN": 0.704, "LDA": 0.702, "PBE0": 0.704, "ωB97M-V": 0.704, "Hartree–Fock": 0.705, "MP2": 0.704, "CCSD(T)": 0.704, "ZBL": 0.746, "Kr–C": 0.759, "Molière": 0.827}, "formulas'_errors_in_%_of_r²SCAN's_distance": {"ZBL": 6.0, "Kr–C": 7.9, "Molière": 17.5}, "of_the_methods_but_Hartree–Fock": {"spread_in_%_of_r²SCAN's_distance": 0.4, "against_ZBL": "all stop the atoms closer together"}}, {"energy_eV": 1000, "distance_Å": {"r²SCAN": 0.507, "LDA": 0.507, "PBE0": 0.507, "ωB97M-V": 0.508, "Hartree–Fock": 0.508, "MP2": 0.508, "CCSD(T)": 0.508, "ZBL": 0.51, "Kr–C": 0.52, "Molière": 0.555}, "formulas'_errors_in_%_of_r²SCAN's_distance": {"ZBL": 0.5, "Kr–C": 2.5, "Molière": 9.4}, "of_the_methods_but_Hartree–Fock": {"spread_in_%_of_r²SCAN's_distance": 0.3, "against_ZBL": "all stop the atoms closer together"}}, {"energy_eV": 3000, "distance_Å": {"r²SCAN": 0.3384, "LDA": 0.3379, "PBE0": 0.3383, "ωB97M-V": 0.3385, "Hartree–Fock": 0.3385, "MP2": 0.3385, "CCSD(T)": 0.3385, "ZBL": 0.3405, "Kr–C": 0.346, "Molière": 0.3533}, "formulas'_errors_in_%_of_r²SCAN's_distance": {"ZBL": 0.6, "Kr–C": 2.2, "Molière": 4.4}, "of_the_methods_but_Hartree–Fock": {"spread_in_%_of_r²SCAN's_distance": 0.2, "against_ZBL": "all stop the atoms closer together"}}]}, "momentum_transfer_cross_section": {"about": "The classical scattering integral of 1 − cos θ over the impact area, at that energy in the centre-of-mass frame, by our own quadrature. A calculated curve counts only where it's positive, so the pair's attraction is left out. The nuclear stopping is the energy that the moving atom loses to one at rest, integrated over the impact area, and so is that area times half its loss in a head-on collision. It's for the elements' mean masses, and leaves out electronic stopping.", "values": [{"energy_eV": 100, "area_Å²": {"r²SCAN": 3.18, "LDA": 3.15, "PBE0": 3.19, "ωB97M-V": 3.19, "MP2": 3.19, "CCSD(T)": 3.2, "ZBL": 3.79, "Kr–C": 3.91, "Molière": 4.51}, "formulas'_errors_in_%_of_r²SCAN's_area": {"ZBL": 19.1, "Kr–C": 22.9, "Molière": 41.8}, "nuclear_stopping": {"K on Cu": {"energy_in_the_laboratory_eV": 162, "eV_Å²": {"r²SCAN": 242.0, "ZBL": 288.0}}, "Cu on K": {"energy_in_the_laboratory_eV": 263, "eV_Å²": {"r²SCAN": 394.0, "ZBL": 469.0}}}}, {"energy_eV": 300, "area_Å²": {"r²SCAN": 1.88, "LDA": 1.87, "PBE0": 1.88, "ωB97M-V": 1.88, "MP2": 1.88, "CCSD(T)": 1.88, "ZBL": 2.16, "Kr–C": 2.24, "Molière": 2.65}, "formulas'_errors_in_%_of_r²SCAN's_area": {"ZBL": 14.7, "Kr–C": 19.0, "Molière": 40.9}, "nuclear_stopping": {"K on Cu": {"energy_in_the_laboratory_eV": 485, "eV_Å²": {"r²SCAN": 430.0, "ZBL": 493.0}}, "Cu on K": {"energy_in_the_laboratory_eV": 788, "eV_Å²": {"r²SCAN": 698.0, "ZBL": 801.0}}}}, {"energy_eV": 1000, "area_Å²": {"r²SCAN": 1.0, "LDA": 1.0, "PBE0": 1.0, "ωB97M-V": 1.0, "MP2": 1.01, "CCSD(T)": 1.0, "ZBL": 1.06, "Kr–C": 1.1, "Molière": 1.28}, "formulas'_errors_in_%_of_r²SCAN's_area": {"ZBL": 5.3, "Kr–C": 9.5, "Molière": 28.0}, "nuclear_stopping": {"K on Cu": {"energy_in_the_laboratory_eV": 1615, "eV_Å²": {"r²SCAN": 765.0, "ZBL": 805.0}}, "Cu on K": {"energy_in_the_laboratory_eV": 2625, "eV_Å²": {"r²SCAN": 1240.0, "ZBL": 1310.0}}}}, {"energy_eV": 3000, "area_Å²": {"r²SCAN": 0.492, "LDA": 0.49, "PBE0": 0.491, "ωB97M-V": 0.492, "MP2": 0.492, "CCSD(T)": 0.492, "ZBL": 0.497, "Kr–C": 0.516, "Molière": 0.564}, "formulas'_errors_in_%_of_r²SCAN's_area": {"ZBL": 1.0, "Kr–C": 4.8, "Molière": 14.7}, "nuclear_stopping": {"K on Cu": {"energy_in_the_laboratory_eV": 4846, "eV_Å²": {"r²SCAN": 1120.0, "ZBL": 1140.0}}, "Cu on K": {"energy_in_the_laboratory_eV": 7876, "eV_Å²": {"r²SCAN": 1830.0, "ZBL": 1850.0}}}}]}, "electronic_states": {"about": "In r²SCAN. The screening is the energy as a share of the bare nuclei's repulsion. The spin is the excess of electrons with one spin over those with the other, or 2S. Where S² is well over S(S + 1), the determinant mixes several spin states, and its spin needn't be the true ground state's. Other methods' spins are given where their lowest configuration's differs. A dipole is positive if the second atom's end is. The next configuration's energy is over the lowest's, and is given only where one that was run lies within 1 eV. It has to differ in its numbers of σ, π, δ or φ electrons, or of doubly filled orbitals.", "values": [{"distance_Å": 0.2, "screening": 0.26, "electrons": "21 σ, 20 π, 7 δ", "spin": 2, "S²": 2.01, "highest_filled_level_eV": -4.18, "dipole_D": 0.86, "starts_tried": 25}, {"distance_Å": 0.25, "screening": 0.2, "electrons": "20 σ, 24 π, 4 δ", "spin": 0, "S²": 0.0, "highest_filled_level_eV": -5.42, "dipole_D": -4.47, "starts_tried": 9}, {"distance_Å": 0.3, "screening": 0.154, "electrons": "20 σ, 24 π, 4 δ", "spin": 0, "S²": 0.0, "highest_filled_level_eV": -4.9, "dipole_D": -4.65, "starts_tried": 9}, {"distance_Å": 0.35, "screening": 0.121, "electrons": "20 σ, 24 π, 4 δ", "spin": 0, "S²": 0.0, "highest_filled_level_eV": -4.48, "dipole_D": -4.88, "next_configuration_eV": 0.96, "starts_tried": 9}, {"distance_Å": 0.4, "screening": 0.0977, "electrons": "21 σ, 23 π, 4 δ", "spin": 2, "S²": 2.01, "highest_filled_level_eV": -4.25, "dipole_D": -2.29, "next_configuration_eV": 0.49, "starts_tried": 18}, {"distance_Å": 0.45, "screening": 0.0804, "electrons": "22 σ, 22 π, 4 δ", "spin": 2, "S²": 2.02, "highest_filled_level_eV": -4.55, "dipole_D": -3.23, "starts_tried": 18}, {"distance_Å": 0.5, "screening": 0.066, "electrons": "22 σ, 22 π, 4 δ", "spin": 2, "S²": 2.01, "highest_filled_level_eV": -3.35, "dipole_D": -5.24, "starts_tried": 18}, {"distance_Å": 0.6, "screening": 0.042, "electrons": "23 σ, 21 π, 4 δ", "spin": 2, "S²": 2.01, "highest_filled_level_eV": -2.68, "dipole_D": -1.49, "spin_in_other_methods": {"LDA": 0, "ωB97M-V": 0, "MP2": 0, "CCSD(T)": 0}, "next_configuration_eV": 0.23, "starts_tried": 16}, {"distance_Å": 0.7, "screening": 0.027, "electrons": "24 σ, 20 π, 4 δ", "spin": 0, "S²": 0.0, "highest_filled_level_eV": -3.46, "dipole_D": -0.79, "starts_tried": 9}, {"distance_Å": 0.8, "screening": 0.0181, "electrons": "24 σ, 20 π, 4 δ", "spin": 0, "S²": 0.0, "highest_filled_level_eV": -3.92, "dipole_D": -2.13, "starts_tried": 8}, {"distance_Å": 0.9, "screening": 0.0127, "electrons": "24 σ, 20 π, 4 δ", "spin": 0, "S²": 0.0, "highest_filled_level_eV": -3.94, "dipole_D": -3.11, "starts_tried": 8}, {"distance_Å": 1.0, "screening": 0.00897, "electrons": "24 σ, 20 π, 4 δ", "spin": 0, "S²": 0.0, "highest_filled_level_eV": -3.83, "dipole_D": -3.94, "starts_tried": 8}, {"distance_Å": 1.1, "screening": 0.00631, "electrons": "24 σ, 20 π, 4 δ", "spin": 0, "S²": 0.0, "highest_filled_level_eV": -3.69, "dipole_D": -4.61, "starts_tried": 8}, {"distance_Å": 1.2, "screening": 0.00437, "electrons": "24 σ, 20 π, 4 δ", "spin": 0, "S²": 0.0, "highest_filled_level_eV": -3.59, "dipole_D": -5.11, "starts_tried": 8}, {"distance_Å": 1.3, "screening": 0.00298, "electrons": "24 σ, 20 π, 4 δ", "spin": 0, "S²": 0.0, "highest_filled_level_eV": -3.53, "dipole_D": -5.45, "starts_tried": 8}, {"distance_Å": 1.4, "screening": 0.002, "electrons": "24 σ, 20 π, 4 δ", "spin": 0, "S²": 0.0, "highest_filled_level_eV": -3.51, "dipole_D": -5.67, "starts_tried": 8}, {"distance_Å": 1.5, "screening": 0.00132, "electrons": "24 σ, 20 π, 4 δ", "spin": 0, "S²": 0.0, "highest_filled_level_eV": -3.51, "dipole_D": -5.82, "starts_tried": 8}, {"distance_Å": 1.6, "screening": 0.000846, "electrons": "24 σ, 20 π, 4 δ", "spin": 0, "S²": 0.0, "highest_filled_level_eV": -3.53, "dipole_D": -5.93, "starts_tried": 8}, {"distance_Å": 1.8, "screening": 0.000271, "electrons": "24 σ, 20 π, 4 δ", "spin": 0, "S²": 0.0, "highest_filled_level_eV": -3.61, "dipole_D": -6.15, "starts_tried": 8}, {"distance_Å": 2.0, "screening": -5.94e-05, "electrons": "24 σ, 20 π, 4 δ", "spin": 0, "S²": 0.0, "highest_filled_level_eV": -3.69, "dipole_D": -6.41, "starts_tried": 12}, {"distance_Å": 2.2, "screening": -0.000279, "electrons": "24 σ, 20 π, 4 δ", "spin": 0, "S²": 0.0, "highest_filled_level_eV": -3.72, "dipole_D": -6.75, "starts_tried": 14}]}, "convergence_with_the_basis": [{"distance_Å": 0.35, "r²SCAN_eV": {"double_zeta": 2787.4, "triple_zeta": 2749.0, "quadruple_zeta": 2746.5}, "triple_over_quadruple_in_%": 0.1}, {"distance_Å": 0.7, "r²SCAN_eV": {"double_zeta": 311.5, "triple_zeta": 306.3, "quadruple_zeta": 306.0}, "triple_over_quadruple_in_%": 0.1}, {"distance_Å": 1.2, "r²SCAN_eV": {"double_zeta": 29.88, "triple_zeta": 28.9, "quadruple_zeta": 28.8}, "triple_over_quadruple_in_%": 0.4}, {"distance_Å": 1.6, "r²SCAN_eV": {"double_zeta": 4.405, "triple_zeta": 4.193, "quadruple_zeta": 4.155}, "triple_over_quadruple_in_%": 0.9}], "against_VASP": {"about": "How close VASP's PAW files can come. These are other runs than those above: r²SCAN without spin and with Fermi smearing of 0.3 eV, for the pair and its atoms, so that both codes treat spin and occupations alike. The values are free energies. VASP had its PBE-made files, a cubic box of 11 Å and the stated cutoff. Its error is against PySCF with all electrons, and includes those of its frozen cores, its overlapping spheres, its cutoff and its box, and that of PySCF's basis. The box's reached 3.5% in tests with Cs, at 3 eV. VASP's error is given as a percentage only where the all-electron repulsion is over 3 eV. A null is a run that didn't converge or finish, as VASP's may not where its spheres overlap far.", "values": [{"distance_Å": 0.8, "all_electrons_eV": 180.2, "VASP_eV": {"K_pv and Cu at 400 eV": 237.7, "K_sv and Cu_pv at 400 eV": 280.8, "K_sv_GW and Cu_sv_GW at 900 eV": 291.7}, "error_in_%": {"K_pv and Cu at 400 eV": 31.9, "K_sv and Cu_pv at 400 eV": 55.9, "K_sv_GW and Cu_sv_GW at 900 eV": 61.9}}, {"distance_Å": 0.9, "all_electrons_eV": 111.8, "VASP_eV": {"K_pv and Cu at 400 eV": 156.5, "K_sv and Cu_pv at 400 eV": 172.0, "K_sv_GW and Cu_sv_GW at 900 eV": 172.2}, "error_in_%": {"K_pv and Cu at 400 eV": 40.0, "K_sv and Cu_pv at 400 eV": 53.9, "K_sv_GW and Cu_sv_GW at 900 eV": 54.0}}, {"distance_Å": 1.0, "all_electrons_eV": 71.34, "VASP_eV": {"K_pv and Cu at 400 eV": 102.3, "K_sv and Cu_pv at 400 eV": 111.5, "K_sv_GW and Cu_sv_GW at 900 eV": 98.9}, "error_in_%": {"K_pv and Cu at 400 eV": 43.4, "K_sv and Cu_pv at 400 eV": 56.3, "K_sv_GW and Cu_sv_GW at 900 eV": 38.6}}, {"distance_Å": 1.1, "all_electrons_eV": 45.72, "VASP_eV": {"K_pv and Cu at 400 eV": 66.67, "K_sv and Cu_pv at 400 eV": 71.47, "K_sv_GW and Cu_sv_GW at 900 eV": 56.64}, "error_in_%": {"K_pv and Cu at 400 eV": 45.8, "K_sv and Cu_pv at 400 eV": 56.3, "K_sv_GW and Cu_sv_GW at 900 eV": 23.9}}, {"distance_Å": 1.2, "all_electrons_eV": 29.09, "VASP_eV": {"K_pv and Cu at 400 eV": 43.3, "K_sv and Cu_pv at 400 eV": 43.62, "K_sv_GW and Cu_sv_GW at 900 eV": 33.1}, "error_in_%": {"K_pv and Cu at 400 eV": 48.8, "K_sv and Cu_pv at 400 eV": 49.9, "K_sv_GW and Cu_sv_GW at 900 eV": 13.8}}, {"distance_Å": 1.3, "all_electrons_eV": 18.35, "VASP_eV": {"K_pv and Cu at 400 eV": 27.88, "K_sv and Cu_pv at 400 eV": 25.81, "K_sv_GW and Cu_sv_GW at 900 eV": 19.75}, "error_in_%": {"K_pv and Cu at 400 eV": 51.9, "K_sv and Cu_pv at 400 eV": 40.6, "K_sv_GW and Cu_sv_GW at 900 eV": 7.6}}, {"distance_Å": 1.4, "all_electrons_eV": 11.5, "VASP_eV": {"K_pv and Cu at 400 eV": 17.7, "K_sv and Cu_pv at 400 eV": 15.12, "K_sv_GW and Cu_sv_GW at 900 eV": 11.93}, "error_in_%": {"K_pv and Cu at 400 eV": 54.0, "K_sv and Cu_pv at 400 eV": 31.5, "K_sv_GW and Cu_sv_GW at 900 eV": 3.8}}, {"distance_Å": 1.5, "all_electrons_eV": 7.151, "VASP_eV": {"K_pv and Cu at 400 eV": 11.06, "K_sv and Cu_pv at 400 eV": 8.915, "K_sv_GW and Cu_sv_GW at 900 eV": 7.256}, "error_in_%": {"K_pv and Cu at 400 eV": 54.7, "K_sv and Cu_pv at 400 eV": 24.7, "K_sv_GW and Cu_sv_GW at 900 eV": 1.5}}, {"distance_Å": 1.6, "all_electrons_eV": 4.383, "VASP_eV": {"K_pv and Cu at 400 eV": 6.788, "K_sv and Cu_pv at 400 eV": 5.28, "K_sv_GW and Cu_sv_GW at 900 eV": 4.401}, "error_in_%": {"K_pv and Cu at 400 eV": 54.9, "K_sv and Cu_pv at 400 eV": 20.5, "K_sv_GW and Cu_sv_GW at 900 eV": 0.4}}, {"distance_Å": 1.8, "all_electrons_eV": 1.391, "VASP_eV": {"K_pv and Cu at 400 eV": 2.322, "K_sv and Cu_pv at 400 eV": 1.691, "K_sv_GW and Cu_sv_GW at 900 eV": 1.409}}, {"distance_Å": 2.0, "all_electrons_eV": -0.035, "VASP_eV": {"K_pv and Cu at 400 eV": 0.378, "K_sv and Cu_pv at 400 eV": 0.1, "K_sv_GW and Cu_sv_GW at 900 eV": -0.006}}]}, "run_times": ["a free atom's levels in PySCF, in r²SCAN and then Hartree–Fock, to choose its frozen core, 2 runs (1 atoms): 3 s each on 16 vCPUs (AMD EPYC).", "all-electron runs of a free atom in PySCF: a search of its configurations in r²SCAN, and then LDA, PBE0, ωB97M-V, Hartree–Fock, MP2 and CCSD(T), 2 runs (1 atoms): 16 to 32 s each on 16 vCPUs (AMD EPYC).", "all-electron runs of the pair at each distance in PySCF: a search of its configurations in r²SCAN, and then LDA, PBE0, ωB97M-V, Hartree–Fock, MP2 and CCSD(T) (2 atoms): 2,329 s on 32 vCPUs (Intel Xeon).", "a search of the pair's configurations, in all-electron Hartree–Fock in PySCF (2 atoms): 413 s on 16 vCPUs (AMD EPYC).", "all-electron runs of a free atom in PySCF, from each high-spin filling of its s and d orbitals: r²SCAN, LDA, PBE0, ωB97M-V, Hartree–Fock, MP2 and CCSD(T) (1 atoms): 25 s on 16 vCPUs (Intel Xeon).", "all-electron r²SCAN single points without spin in PySCF, of the pair and its atoms (2 atoms): 106 s on 16 vCPUs (Intel Xeon)."]}